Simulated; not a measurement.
{"formula": "CsFeScF6", "space_group": "C2", "property": "Bader charges", "method": {"name": "r²SCAN+U (U = 2.5 eV on Fe), with Bader's analysis of the density", "program": "our DFT code", "known_error": "In our tests on over 100 crystals, our DFT code's and VASP's mean charges of an element differed by 0.01 e in the median, and by about 0.3 e at most, in perchlorates, where our DFT code's match a calculation with all the electrons."}, "notes": ["A Bader charge is not an oxidation state: in a salt it's usually smaller, and in an alloy it also counts how the atoms share the space.", "Our own script averages the atoms' charges, and gives any maximum of the density on a bond between two like atoms of a non-metal or metalloid to those atoms.", "The remaining notes are on the crystal's structure and ground state.", "In our tests on five chlorides and bromides, the gap in r²SCAN with a U was up to 1.5 eV too narrow. We have tested no fluoride, whose gap may be several eV too narrow.", "r²SCAN+U can choose the wrong magnetic order, or give one to a crystal that really has none.", "With a U, an order of the d orbitals can distort a crystal far more than it really does."], "caution": "The crystal's structure or ground state is in some doubt; see the notes after the results.", "structure": {"cell": {"a": 5.521, "b": 9.734, "c": 6.412, "beta": 90.16}, "sites": [["Cs", "2a", 0, 0, 0], ["Fe", "2b", 0, 0.3345, 0.5], ["Sc", "2b", 0, 0.6662, 0.5], ["F", "4c", 0.1056, 0.5024, 0.3252], ["F", "4c", 0.184, 0.7987, 0.3194], ["F", "4c", 0.1928, 0.19, 0.3298]], "relaxed_in": "r²SCAN+U (U = 2.5 eV on Fe)", "starting_structure": "a calculated one from the Alexandria database"}, "values": {"mean_charges_e": {"Cs": 0.95, "Fe": 1.6, "Sc": 2.24, "F": -0.8}, "mean_basin_volumes_Å3": {"Cs": 37.5, "Fe": 10.1, "Sc": 8.2, "F": 16.9}}, "ground_state": {"method": "r²SCAN+U", "program": "our DFT code", "energy_above_hull_meV_per_atom": 33, "magnetic_order": "ferromagnetic", "kind_of_order_is_decided_in_this_method": false}, "notes_on_the_results": {"notes": ["The basins leave out 9% of the cell, where the density is under 0.001 electrons per bohr³.", "The remaining notes are on the crystal's structure and ground state.", "The crystal's relaxation began in space group P312 with 9 atoms in the primitive cell, and didn't keep that symmetry.", "The magnetic order is undecided, since the lowest states are too close to rank with confidence."]}, "run_times": {"this_property": ["Our DFT code, r²SCAN+U single point with Bader charges (9 atoms, 240 k-points, spin-polarised): 32 s on 16 vCPUs (Intel Xeon)."]}}